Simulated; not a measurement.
{"reaction": "GeF4(NCMe) → GeF4 + MeCN", "what": "Loss of NCMe from (acetonitrile)tetrafluorogermanium as a neutral molecule, in the gas", "ligands": {"NCMe": "acetonitrile"}, "about": "Each species is calculated as one uncharged molecule in vacuum, in its lowest form found, whatever its form in a real solid, liquid or vapour. Molecules are chosen to fill series, and some have never been made.", "series": ["Loss of NCMe from MF4(NCMe) as a neutral molecule, in the gas", "Loss of L from GeF4L as a neutral molecule, in the gas"], "method": {"program": "The DFT code, in Gaussian basis sets, with all electrons and scalar relativity (X2C).", "structures": "Shapes, conformers and spins were searched with the learned potential OrbMol-v2. The lowest few of each spin were then relaxed in PBE0-D3(BJ), which also gave the harmonic vibrations. That used x2c-TZVPPall on C and H, and the energies' basis on other atoms.", "energies": "Single points on those structures, each with a search for lower electronic states, in x2c-TZVPPall (quadruple zeta from K on) with added diffuse functions, and with no counterpoise correction. Open shells are unrestricted, and so is a singlet where that lowers it. Each species has the spin that is lowest in ωB97M-V, which is the main method. ωB97M(2) is a double hybrid.", "CCSD(T)": "On restricted Hartree–Fock orbitals, in x2c-TZVPPall, plus MP2's change on going to x2c-QZVPPall with added diffuse functions. Hf to Hg instead have cc-pwCVTZ-PP and cc-pwCVQZ-PP, with core potentials. The valence is correlated, with any shells just under it, and the rest is frozen. It isn't extrapolated to a complete basis.", "thermal_terms": "An ideal gas at 1 bar, of rigid rotors with PBE0-D3(BJ)'s unscaled harmonic vibrations. The entropy of modes under about 100 cm⁻¹ is damped by Grimme's formula. Only one conformer counts, so entropies and free energies of floppy molecules are rough. All the methods share these terms, and the spin–orbit shift.", "charges_and_bond_orders": "Intrinsic charges and spin populations come from the DFT code's own form of intrinsic atomic orbitals, and bond orders are Wiberg–Mayer indices in similar orbitals.", "spin_orbit_coupling": "Only degenerate radicals' first-order lowering is counted, from their PBE0 orbitals, or for a free atom from the DFT code's built-in PBE atom."}, "check_against_measurements": "This reaction counts as unchecked, as the check had too few cases like it. On 25 measured binding enthalpies of neutral ligands (mostly CO on transition metals, and amines and ethers on group 13), ωB97M-V is off by a mean of 13 kJ/mol (12%), and misses the marks that were set beforehand.", "check_of_the_search": "Of 139 random reactions that were searched again, with 2.5 times the effort and other random starts, 0 of 263 species and 2 of 32 saddles came out over 4 kJ/mol lower. The largest fall in a barrier was 41 kJ/mol (13%). The reaction enthalpies moved by a mean of 0.1 kJ/mol (0.04%). That leaves out 1 whose repeat hadn't ended.", "products_less_reactants": {"enthalpy_at_298_K_kJ_per_mol": {"ωB97M-V": 28.6, "PBE0-D3(BJ)": 27.2, "r²SCAN-D4": 31.2, "ωB97M(2)": 26.0, "CCSD(T)": 24.2}, "agreement": "The 5 values agree on its sign. They span 7 kJ/mol, or 25% of ωB97M-V's.", "its_parts_kJ_per_mol": {"ωB97M-V electronic energy": 34.1, "spin–orbit shift": 0.0, "PBE0-D3(BJ) zero-point energy": -4.0, "heating to 298 K": -1.5}, "PBE0-D3(BJ)_entropy_at_298_K_J_per_mol_K": 126, "ωB97M-V_Gibbs_energy_at_1_bar_kJ_per_mol": {"298 K": -9, "500 K": -37, "700 K": -65}, "D3(BJ)_dispersion's_part_of_PBE0's_value_kJ_per_mol": 5.9}, "the_broken_bond_in_PBE0-D3(BJ)": {"ligand": "NCMe", "distances_Å": {"Ge–N": 2.288}, "bond_order": 0.27, "relaxed_force_constant_N_per_m": 21, "ligand's_intrinsic_charge_e": 0.18, "ligand's_Bader_charge_e": 0.09, "electronic_energy_to_part_the_unrelaxed_fragments_kJ_per_mol": 72, "their_relaxation_afterwards_kJ_per_mol": {"the rest": -39, "the ligand": 0}}, "ceilings_on_the_rate": {"method": "A rough ceiling, as no path was searched: the equilibrium constant, times the rate at which the two products would rejoin if every collision of hard spheres 5 Å across did so, and at most kT/h. A barrier to rejoining, a change of spin or the need to line up makes the real rate lower, perhaps by powers of ten. It's the forward rate alone, in the high-pressure limit, so a small molecule at a reactor's pressure can be far slower, and a surface far faster. The rates aren't checked against measurements, and an error of 10 kJ/mol changes one 8-fold at 300 °C. The methods share their entropies, whose error can be tenfold too, and isn't in the spread.", "200 °C": "In every method it's at the cap that kT/h sets, 10^13.0 per s, so the energies don't limit it.", "300 °C": "In every method it's at the cap that kT/h sets, 10^13.1 per s, so the energies don't limit it.", "400 °C": "In every method it's at the cap that kT/h sets, 10^13.1 per s, so the energies don't limit it."}, "species": [{"species": "GeF4(NCMe)", "name": "(acetonitrile)tetrafluorogermanium", "formula": "C2H3F4GeN", "spin": "singlet", "starts_relaxed": {"by the learned potential": 48, "by DFT, until clearly higher": 2}, "in_PBE0-D3(BJ)": {"bonds_to_the_centre": [{"ligand": "F", "count": 3, "distances_Å": {"Ge–F": 1.702}, "bond_order": 0.67, "relaxed_force_constant_N_per_m": 465, "ligand's_intrinsic_charge_e": -0.53}, {"ligand": "F", "count": 1, "distances_Å": {"Ge–F": 1.712}, "bond_order": 0.67, "relaxed_force_constant_N_per_m": 460, "ligand's_intrinsic_charge_e": -0.55}, {"ligand": "NCMe", "count": 1, "distances_Å": {"Ge–N": 2.288}, "bond_order": 0.27, "relaxed_force_constant_N_per_m": 21, "ligand's_intrinsic_charge_e": 0.18}], "angles_degrees": {"F–Ge–F": [100, 117], "F–Ge–N": [80, 180]}, "centre's_charge_e": {"intrinsic": 1.97, "Bader": 2.73}, "dipole_moment_D": 8.46, "highest_filled_level_eV": -10.79, "orbital_gap_eV": 9.9, "zero_point_energy_kJ_per_mol": 148.9, "entropy_at_298_K_J_per_mol_K": 420, "strongest_harmonic_infrared_bands_[cm⁻¹,km/mol]": [[288, 49], [301, 99], [725, 142], [768, 230], [2442, 75]], "atoms_Å": "Ge 0.000 0.000 0.000; F 0.637 -1.167 1.062; F -1.472 0.348 0.802; F 0.712 1.545 0.026; F -0.611 -0.551 -1.490; C 4.191 -0.990 -2.284; C 2.950 -0.696 -1.608; N 1.967 -0.464 -1.073; H 4.761 -0.072 -2.423; H 3.981 -1.434 -3.257; H 4.776 -1.690 -1.688"}}, {"species": "GeF4", "name": "germanium tetrafluoride", "formula": "F4Ge", "spin": "singlet", "starts_relaxed": {"by the learned potential": 16, "by DFT, until clearly higher": 3}, "in_PBE0-D3(BJ)": {"bonds_to_the_centre": [{"ligand": "F", "count": 4, "distances_Å": {"Ge–F": 1.686}, "bond_order": 0.72, "relaxed_force_constant_N_per_m": 540, "ligand's_intrinsic_charge_e": -0.51}], "angles_degrees": {"F–Ge–F": [109]}, "centre's_charge_e": {"intrinsic": 2.05, "Bader": 2.73}, "dipole_moment_D": 0.0, "highest_filled_level_eV": -12.75, "orbital_gap_eV": 10.66, "zero_point_energy_kJ_per_mol": 25.7, "entropy_at_298_K_J_per_mol_K": 303, "strongest_harmonic_infrared_bands_[cm⁻¹,km/mol]": [[265, 124], [795, 334]], "atoms_Å": "Ge 0.000 0.000 0.000; F 1.228 -0.919 -0.701; F 0.504 1.603 0.133; F -0.352 -0.608 1.533; F -1.380 -0.076 -0.965"}}, {"species": "MeCN", "name": "acetonitrile", "formula": "C2H3N", "smiles": "CC#N", "spin": "singlet"}], "run_times": ["search over shapes, conformers and spins, with the learned potential OrbMol-v2, 3 runs (5 to 11 atoms): 12 to 99 s each on 4 vCPUs (AMD EPYC).", "PBE0-D3(BJ) relaxations and vibrations, in the DFT code, 3 runs (5 to 11 atoms): 22 to 310 s each on 4 vCPUs (AMD EPYC).", "single points in four functionals, with PBE0's charges and bond orders, in the DFT code, 3 runs (5 to 11 atoms): 14 to 118 s each on 4 vCPUs (AMD EPYC).", "CCSD(T) in a triple-zeta basis, and MP2 in a quadruple-zeta one, in the DFT code (11 atoms): 147 s on 16 vCPUs (AMD EPYC).", "CCSD(T) in a triple-zeta basis, and MP2 in a quadruple-zeta one, in the DFT code (5 atoms): 12 s on 8 vCPUs (AMD EPYC).", "CCSD(T) in a triple-zeta basis, and MP2 in a quadruple-zeta one, in the DFT code (6 atoms): 6 s on 4 vCPUs (AMD EPYC).", "PBE0-D3(BJ) single points of the two unrelaxed fragments, in the DFT code (5 atoms): 12 s on 4 vCPUs (AMD EPYC)."]}